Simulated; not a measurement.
{"formula": "Ni7As", "space_group": "Fm-3m", "property": "magnetic ground state among collinear orders", "method": {"name": "r²SCAN", "program": "dft", "known_error": "On metals of V to Ni other than oxides and halides in our tests, it told rightly whether a magnet has a net moment or is an antiferromagnet in 82 of 96, made strong magnets' net moments 14% too large on average, and gave moments to 13 of 22 that have no magnetic order. Its competing phases and elements may have used any of our builds. Put on one zero, their energies agreed within 0.13 meV per atom in nine of ten, but about one magnetic run in fifty ended in another state."}, "notes": ["The moments are spins alone, and a site's is that within a sphere whose radius is about 0.4 of its atom's shortest bond.", "A label such as Ni1 counts that element's sites, in the structure's order.", "Moments that are too large can reverse the polarisation's sign, as they do in iron.", "In our tests r²SCAN made most magnetic metals' net moments too large, a few by over half. A weak moment can be several times too large, and even a large one may not be real."], "caution": "Some of these results are doubtful; see the notes after them.", "values": {"magnetic_order": "ferromagnetic", "kind_of_order_is_decided_in_this_method": true, "net_moment_μB_per_formula_unit": 3.91, "magnetisation_T": 0.52, "site_moments_μB": {"Ni1": 0.82, "Ni2": 0.57}, "spin_polarisation_at_fermi_level_percent": -49, "list_of_orders": [{"order": "parallel spins", "energy_meV_per_magnetic_atom": 0}, {"order": "spins opposed in 1/4 of the Ni1–Ni2 pairs at 2.49 Å and half of the other Ni2–Ni2 pairs at 3.52 Å (0.3 to 0.8 μB on Ni)", "energy_meV_per_magnetic_atom": 29}, {"order": "spins opposed in 1/3 of the Ni1–Ni2 pairs at 2.49 Å and 1/3 of the other Ni2–Ni2 pairs at 3.52 Å (0.2 to 0.7 μB on Ni)", "energy_meV_per_magnetic_atom": 36}]}, "structure": {"cell": {"a": 7.033}, "sites": [["Ni", "4a", 0, 0, 0], ["Ni", "24d", 0, 0.25, 0.25], ["As", "4b", 0.5, 0.5, 0.5]], "relaxed_in": "r²SCAN", "starting_structure": "a calculated one from the Alexandria database"}, "ground_state": {"method": "r²SCAN", "program": "dft", "energy_above_hull_meV_per_atom": 42}, "notes_on_the_results": {"notes": ["By their coarse meshes of k-points, the list's energies can be several meV off.", "The polarisation is averaged over about 0.1 eV, and is negative since it favours the minority spin.", "This is the lowest state found from 11 collinear starts. The list's distances and energies, per Ni, are from rougher runs with fewer k-points, on the structure relaxed from parallel spins. With the two compared states relaxed and with the full k-points, the best other state lies 28 meV per Ni higher. The list leaves out further states, from +39 up."]}}